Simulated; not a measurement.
{"formula": "TlAlI4", "space_group": "P2_1/c", "property": "refractive index and optical absorption", "method": {"name": "r²SCAN with spin–orbit coupling, by independent particles, with the shift that would give HSE06's gap without the coupling, and without excitons, local fields or phonons", "program": "dft", "known_error": "In our tests it missed 15 measured gaps of compounds of Tl, Pb or Bi by 0.4 eV on average, mostly too low, and eight refractive indices were 4% too high."}, "notes": ["Each transition is smeared by 0.1 eV, which limits how well an onset is placed.", "In our tests on five halides of Tl or Pb, HSE06's gap with the coupling was 0.4 to 1.0 eV narrower than the measured one.", "The remaining notes are on the crystal's structure and ground state.", "Without spin–orbit coupling, the gap in r²SCAN+rVV10 of a halide of Tl or Pb is typically about 10% too narrow.", "With spin–orbit coupling a gap in r²SCAN+rVV10 is usually too narrow, so it needn't be nearer the real one than the gap without."], "caution": "The crystal's structure or ground state is in some doubt; see the notes after the results.", "structure": {"cell": {"a": 8.001, "b": 7.812, "c": 15.948, "beta": 96.38}, "sites": [["Tl", "4e", 0.2432, 0.008, 0.1399], ["Al", "4e", 0.2554, 0.1414, 0.8607], ["I", "4e", 0.0783, 0.2336, 0.4695], ["I", "4e", 0.0723, 0.1065, 0.7201], ["I", "4e", 0.3604, 0.6528, 0.4117], ["I", "4e", 0.4913, 0.1478, 0.3392]], "relaxed_in": "r²SCAN+rVV10", "starting_structure": "a calculated one from the Materials Project"}, "values": {"refractive_index_at_long_wavelengths": 2.1, "electronic_permittivity": 4.41, "refractive_index_at_589_nm": 2.2, "refractive_index_at_589_nm_by_polarisation": {"at 23° from c": 2.19, "along b": 2.19, "at 17° from a": 2.21}, "birefringence_at_long_wavelengths": 0.02, "birefringence_at_589_nm": 0.024, "abbe_number": 16, "onset_of_direct_absorption_at_1_per_μm_eV": 3.72, "onset_above_band_gap_eV": 0.12, "onset_of_direct_absorption_at_10_per_μm_eV": 4.0, "direct_absorption_at_589_nm_per_μm": 0, "efficiency_of_an_ideal_solar_cell_0.5_μm_thick_by_direct_absorption_percent": 0.5}, "ground_state": {"method": "r²SCAN+rVV10", "program": "dft", "energy_above_hull_meV_per_atom": 0, "magnetic_order": "none"}, "notes_on_the_results": {"notes": ["Every transition is moved up by 0.43 eV, which without the coupling would make the least direct gap 4.35 eV, as in HSE06. The coupling narrows r²SCAN's least direct gap by 0.63 eV, to 3.28 eV, which the shift makes 3.71 eV. It narrows r²SCAN's band gap by 0.67 eV, and the same change turns the 4.27 eV in HSE06 into 3.60 eV.", "The polarisations' onsets lie close together: their spread, from where one reaches 1 per μm to where all do, is 0.05 eV.", "Up to 11 eV, the mean ε₂, smoothed by 0.1 eV, has a peak of 6.8 at 6.8 eV.", "Without the coupling, by the same functional and shift, absorption would reach 1 per μm at 4.38 eV, which is 0.11 eV above its band gap of 4.27 eV; the index at 589 nm would be 2.16; the Abbe number would be 18.2; a film's efficiency would be 0.0%.", "The remaining notes are on the crystal's structure and ground state.", "The ground state's band edges weren't searched for again with spin–orbit coupling, so its gap with that may be too wide."]}, "run_times": {"this_property": ["r²SCAN single point (24 atoms, 12 k-points): 23 s on 4 vCPUs (Intel Xeon).", "r²SCAN single point (24 atoms, 40 k-points): 19 s on 16 vCPUs (AMD EPYC).", "r²SCAN single point with band energies, 4 runs (24 atoms, 12 k-points): from 18 s (bands at 11 k-points) to 34 s (bands at 44 k-points) on 16 vCPUs, summing to 96 s.", "HSE06 single point with band energies (24 atoms, 9 k-points, bands at 10 k-points): 41 s on 32 vCPUs (AMD EPYC).", "r²SCAN+SOC single point with band energies (24 atoms, 12 k-points, with a search for the band edges over many further k-points): 38 s on 16 vCPUs (Intel Xeon).", "r²SCAN+SOC single point with independent-particle optics (24 atoms, 18 k-points, 144-point k-mesh for the optics, 664 bands): 11 min on 16 vCPUs (AMD EPYC).", "r²SCAN single point with independent-particle optics (24 atoms, 18 k-points, 144-point k-mesh for the optics, 332 bands): 2.3 min on 16 vCPUs (AMD EPYC).", "r²SCAN single point with independent-particle optics (24 atoms, 18 k-points, 332 bands, k·p interpolation between the k-points): 4.6 min on 4 vCPUs (Intel Xeon).", "Together these used 4.9 vCPU-hours."]}}